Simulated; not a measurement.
{"formula": "CsRbNpF6", "space_group": "P-31c", "property": "Mössbauer parameters", "of": {"nucleus": "237Np"}, "method": {"name": "r²SCAN", "program": "dft", "known_error": "In our tests its isomer shifts missed 6 measured ones by 6 mm/s on average, of a range of 92."}, "notes": ["The parameters are for atoms at rest. They are calculated with harder PAW data than usual. Velocities are for the γ ray of 59.54 keV. They are calculated without the U, on the structure and in the magnetic order that r²SCAN+U gave. The coupling is eQVzz, for the ground level's tabulated quadrupole moment Q of +3886 mb (Stone, IAEA, INDC(NDS)-0833, 2021).", "The isomer shift is against NpAl₂, from the density at the nucleus by a straight line that is fitted to the measured shifts of 6 sites. So few sites, of which only one is in a metal, make the known error itself unsure. The one of Np(VI) was missed by 16 mm/s when it was left out of the fit. We haven't compared this nucleus's calculated couplings with measured ones.", "Spin–orbit coupling is left out, which can move the gradients at and beside Np. In our tests it moved some heavy elements' by next to nothing, and Bi's in Bi₂Se₃ by over half.", "The gradients are those of the magnetic state, whose order, uneven filling of the orbitals or slight distortion can give a site a gradient or an asymmetry that the structure's symmetry forbids.", "The remaining notes are on the crystal's structure and ground state.", "The ground state's moments on neptunium are the spins alone, without the orbital moments that spin–orbit coupling brings. The real moments on neptunium, and their order, may be quite different, or they may vanish.", "With spin–orbit coupling a gap in r²SCAN+U is usually too narrow, so it needn't be nearer the real one than the gap without.", "r²SCAN+U can choose the wrong magnetic order, or give one to a crystal that really has none."], "caution": "The crystal's structure or ground state is in some doubt; see the notes after the results.", "structure": {"cell": {"a": 6.948, "c": 10.71}, "sites": [["Cs", "2b", 0, 0, 0], ["Rb", "2c", "1/3", "2/3", 0.25], ["Np", "2d", "2/3", "1/3", 0.25], ["F", "12i", 0.0672, 0.4062, 0.6402]], "relaxed_in": "r²SCAN+U (U = 1 eV on Np)", "starting_structure": "a calculated one from the Alexandria database"}, "values": {"sites": {"Np": {"isomer_shift_mm_per_s": -6, "quadrupole_coupling_mm_per_s": null}}}, "ground_state": {"method": "r²SCAN+U", "program": "dft", "energy_above_hull_meV_per_atom": 51, "magnetic_order": "ferromagnetic", "kind_of_order_is_decided_in_this_method": false}, "notes_on_the_results": {"notes": ["At Np the calculation gives a quadrupole coupling eQVzz of +46.10 mm/s, from Vzz = +23.6 along c and η = 0, with Vzz in 10²¹ V/m².", "No quadrupole coupling is given as a value, since the f shell may be partly filled, and this calculation can't be relied on for which of its orbitals are filled.", "No hyperfine field is given, since at Np it usually comes mostly from the 5f electrons' orbital moment, which needs spin–orbit coupling.", "The remaining notes are on the crystal's structure and ground state.", "The magnetic order is undecided, since the lowest states are too close to rank with confidence.", "The electrons with a U may settle in several states, and this is the lowest that a search found in this cell."]}, "run_times": {"this_property": ["r²SCAN single point (18 atoms, 24 k-points, spin-polarised): 28 s on 4 vCPUs (AMD EPYC).", "r²SCAN single point (18 atoms, 81 k-points, spin-polarised): 17 s on 16 vCPUs (Intel Xeon).", "r²SCAN single point with electric field gradients (18 atoms, 81 k-points, spin-polarised, 800 eV cutoff): 45 s on 16 vCPUs (AMD EPYC).", "Together these used 18 vCPU-minutes."]}}